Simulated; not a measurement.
{"formula": "Cr6(P3O10)(P2O7)2", "space_group": "P2_1/m", "property": "a calculation that gave no result", "of": {"calculation": "a hybrid functional", "settings": {"hybrid": "HSE06"}}, "method": {"name": "a hybrid functional, for the crystal as relaxed in r²SCAN+U (U = 1 eV on Cr)", "program": "dft"}, "notes": ["The remaining notes are on the crystal's structure and ground state.", "In our tests on oxides, the gap in r²SCAN with a U missed measured ones by 0.5 eV on average, and was about as often too wide as too narrow.", "r²SCAN+U can choose the wrong magnetic order, or give one to a crystal that really has none."], "caution": "The crystal's structure or ground state is in some doubt; see the notes after the results.", "structure": {"cell": {"a": 5.277, "b": 27.452, "c": 6.358, "beta": 106.69}, "sites": [["Cr", "4f", 0.1917, 0.1865, 0.3069], ["Cr", "4f", 0.1622, 0.5994, 0.0584], ["Cr", "4f", 0.2267, 0.0513, 0.7042], ["P", "2e", 0.6345, 0.25, 0.1283], ["P", "4f", 0.3304, 0.1723, 0.8428], ["P", "4f", 0.2744, 0.609, 0.6052], ["P", "4f", 0.3351, 0.0301, 0.2175], ["O", "2e", 0.445, 0.25, 0.2687], ["O", "2e", 0.9299, 0.25, 0.2434], ["O", "4f", 0.1435, 0.1732, 0.9861], ["O", "4f", 0.096, 0.6273, 0.7413], ["O", "4f", 0.1593, 0.0537, 1.0066], ["O", "4f", 0.1104, 0.5938, 0.3739], ["O", "4f", 0.2065, 0.194, 0.62], ["O", "4f", 0.2073, 0.0349, 0.398], ["O", "4f", 0.4117, 0.5214, 0.1762], ["O", "4f", 0.4621, 0.1231, 0.8394], ["O", "4f", 0.3877, 0.5589, 0.7254], ["O", "4f", 0.4153, 0.7051, 0.0295], ["O", "4f", 0.5039, 0.1423, 0.3964]], "relaxed_in": "r²SCAN+U (U = 1 eV on Cr)", "starting_structure": "a calculated one from the Materials Project"}, "ground_state": {"method": "r²SCAN+U", "program": "dft", "energy_above_hull_meV_per_atom": 54, "magnetic_order": "antiferromagnetic"}, "notes_on_the_results": {"notes": ["By the plan of the DFT code, the quick way to the hybrid's levels needs more memory than this cell's run had here, and no run with more gave a result. Another build or program may need far less.", "The remaining notes are on the crystal's structure and ground state.", "The crystal's relaxation moved far from the starting structure."]}, "run_times": {"this_calculation": ["The DFT code, check of an input that wasn't run, unfinished: 8 s on 32 vCPUs (AMD EPYC)."]}}